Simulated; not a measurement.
{"formula": "Nb", "space_group": "Im-3m", "property": "sound speeds, the Debye temperature, and rough estimates of the thermal conductivity", "method": {"name": "Christoffel's equation for sound, starting from the crystal as relaxed in optB88-vdW", "program": "VASP 6.6.1", "run_in": "optB88-vdW", "by_quantity": ["Debye temperature, longitudinal speed of sound, transverse speed of sound: optB88-vdW, from the elastic constants"], "in_general": "The elastic constants, from strained cells in the ground state's own method, give the speeds and the Debye temperature. Cahill's model gives the conductivity of a glass, and Slack's formula a rough one for the crystal, with no scattering calculated and the anharmonicity guessed from Poisson's ratio. In our test on 51 measured crystals, with r²SCAN's elastic constants, Slack's was typically off by a factor of 2.6, either way. The ground state's own program gives the stresses. Our own scripts fit the elastic constants to them, and apply the published formulas."}, "structure": {"cell": {"a": 3.305}, "sites": [["Nb", "2a", 0, 0, 0]], "relaxed_in": "optB88-vdW", "starting_structure": "a measured one from the Crystallography Open Database"}, "values": {"longitudinal_sound_speed_of_a_polycrystal_in_km/s": 4.83, "shear_sound_speed_of_a_polycrystal_in_km/s": 1.52, "Debye_mean_of_the_sound_speeds_in_km/s": 1.59, "highest_sound_speed_in_any_direction_in_km/s": 5.35, "lowest_sound_speed_in_any_direction_in_km/s": 1.0, "acoustic_impedance_of_a_polycrystal_in_MRayl": 41.3, "Debye_temperature_from_the_elastic_constants_in_K": 180, "least_lattice_thermal_conductivity_at_300_K_by_Cahill's_model_in_W/(m_K)": 0.58, "lattice_thermal_conductivity_at_300_K_by_Slack's_formula_in_W/(m_K)": null}, "notes_on_the_results": {"notes": ["Sound, from the elastic constants by VASP's optB88-vdW: in a polycrystal 4.83 km/s lengthwise and 1.52 in shear, from a bulk modulus of 173 GPa, a shear modulus of 19.7 GPa and a density of 8.55 g/cm³. Its acoustic impedance is 41.3 MRayl.", "The three waves' speeds in km/s are 5.35, 1.00 and 1.00 along a. Over all directions they range from 1.00 to 5.35.", "Debye temperature: 180 K, from a mean speed of 1.59 km/s, which is over the single crystal's directions and weights the slowest waves most.", "Cahill's model gives 0.58 W/(m K) at 300 K for the conductivity that its lattice would have as a glass, which is roughly the least that it could have.", "In optB88-vdW it is a metal, whose electrons carry and scatter heat, so Slack's estimate is left out."]}, "run_times": {"this_calculation": ["The learned potential PET-OMat, finite-difference Hessian to precondition DFT's relaxation, 2 runs (1 atom): 1 s each on 4 vCPUs (AMD EPYC).", "VASP, optB88-vdW relaxation in a fixed cell for the elastic constants, 2 runs (1 atom, 28×28×28 k-mesh, 1 step): 4.8 to 5.1 min each on 4 vCPUs (AMD EPYC).", "Together these used 40 vCPU-minutes."]}}